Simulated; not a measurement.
{"property": "energy of a planar fault in a random alloy", "host": "Ru", "host_structure": "hcp", "alloy": "Ru(1−x)Pt(x) at x = 0.083", "fault": "I2 stacking fault on (0 0 0 1)", "series": ["The I2 stacking fault on (0 0 0 1) in hcp Ru(1−x)Pt(x)", "The I2 stacking fault on (0 0 0 1) in hcp Ru with a guest on a twelfth of the sites of Ru"], "definition": "The energy is the excess over the same cell before it slips, for each unit of area. It's the mean over six planes, each slipped in turn, with no atoms changing places, and so with no segregation. The alloy is taken as random, in the host's structure, and needn't be stable so.", "method": "r²SCAN, with plane waves and PAW, in a leaning periodic cell of 72 atoms with no vacuum, and one fault in its 13 Å. The cell is a special quasirandom one of our own making, with as many guests in each plane, annealed so that their pairs, and the changes in those on slipping, are near a random alloy's. Its volume and c/a and atoms were relaxed. After each slip the atoms and the cell's height relaxed again. The plane waves faded out smoothly about a cutoff of 570 eV, with Gaussian smearing of 0.2 eV, and energies are taken to zero width. It was relaxed on 3×3×2 k-points, and its energy is on 6×6×4. The DFT code's search for lower electronic states ran on each final structure, on the coarser mesh, and included magnetic ones. PBEsol and RPBE repeated every slip as single points on r²SCAN's structures, at 360 and 360 eV. The structures were scaled by 0.996 for PBEsol and 1.011 for RPBE, which brings the pure host to that functional's own volume. There is no spin–orbit coupling, and no vibration or temperature. r²SCAN took 3 such cells, from different seeds, and the energy is their mean. The other methods took the first alone, and add r²SCAN's change from that to the mean. The details below are the first's.", "known_errors": "The changes from the pure host missed their check against six measured alloys, of Cu, Ag, Ni and Ge. All fell, as measured, but five fell too far, and the median error was 91% (19 mJ/m²). In Cu that can take the energy below zero, where the measured ones stay positive. The one semiconductor was GeSi, whose measured change is within its own error. Real alloys needn't be random. Denser k-meshes moved three metallic alloys' energies by about 2 mJ/m² or less, which is up to a third of a small one. Six pure metals in this short cell were within 3 mJ/m² of their own records, which is 16% for Ag. Dilute cells from different seeds can be alike, and then understate the error. ", "fault_energy_mJ_per_m2": {"r2SCAN": 509, "PBEsol": 511, "RPBE": 447}, "agreement": "The methods agree on the sign. They span 64, or 13% of their mean size.", "by_cell_r2SCAN_mJ_per_m2": [512, 508, 506], "by_slip_mJ_per_m2": {"r2SCAN": [516, 524, 511, 492, 514, 512], "PBEsol": [519, 526, 513, 497, 515, 515], "RPBE": [453, 461, 449, 432, 452, 450]}, "standard_deviation_of_single_slips_r2SCAN_mJ_per_m2": 10.4, "at_the_fault_r2SCAN": {"on_the_coarser_mesh_mJ_per_m2": 480, "expansion_along_the_normal_ang": 0.08, "bonds_across_a_plane": {"Pt–Pt": {"count": 0.2, "mean_ang": 2.721}, "Pt–Ru": {"count": 5.7, "mean_ang": 2.723}, "Ru–Ru": {"count": 30.2, "mean_ang": 2.718}}}, "before_the_slip_r2SCAN": {"a_ang": 2.711, "c_ang": 4.284, "a_over_the_host's": 1.0026, "bonds_in_the_cell": {"Pt–Pt": {"count": 1.0, "mean_ang": 2.698}, "Pt–Ru": {"count": 70.0, "mean_ang": 2.703}, "Ru–Ru": {"count": 361.0, "mean_ang": 2.678}}, "mean_bader_charges_e": {"Ru": 0.05, "Pt": -0.54}, "cell_ang": [[8.134, -4.696, 0.0], [0.0, 9.392, 0.0], [0.0, 0.0, 12.853]], "atoms_ang": ["Ru 1.347 0.791 1.071", "Ru 2.708 3.159 1.072", "Ru 4.089 0.769 1.069", "Ru 5.406 3.132 1.065", "Ru 6.779 0.759 1.070", "Pt -0.004 7.822 1.071", "Ru 1.366 5.468 1.071", "Ru 2.727 -1.563 1.068", "Ru 4.068 5.484 1.071", "Ru 5.430 -1.574 1.078", "Ru 6.763 -3.898 1.073", "Ru -0.001 3.136 1.069", "Pt 2.713 1.573 3.218", "Ru 4.061 3.949 3.191", "Ru 5.447 1.550 3.188", "Ru 6.776 3.931 3.208", "Ru -0.003 6.245 3.246", "Ru 1.349 -0.798 3.233", "Ru 2.707 6.267 3.209", "Ru 4.081 -0.802 3.208", "Ru 5.423 -3.133 3.220", "Ru 6.788 -0.790 3.214", "Ru -0.020 1.565 3.211", "Ru 1.343 3.935 3.211", "Ru 1.340 0.776 5.381", "Ru 2.688 3.152 5.377", "Ru 4.076 0.771 5.346", "Pt 5.420 3.131 5.354", "Ru 6.789 0.762 5.359", "Ru 0.017 7.826 5.357", "Ru 1.354 5.476 5.357", "Ru 2.700 -1.569 5.324", "Ru 4.050 5.494 5.358", "Ru 5.435 -1.575 5.333", "Ru 6.788 -3.902 5.356", "Ru 0.008 3.130 5.353", "Ru 2.699 1.586 7.493", "Ru 4.054 3.921 7.520", "Ru 5.435 1.572 7.526", "Ru 6.783 3.918 7.523", "Ru 0.003 6.259 7.495", "Ru 1.331 -0.790 7.497", "Ru 2.695 6.255 7.501", "Pt 4.057 -0.786 7.479", "Ru 5.438 -3.161 7.471", "Ru 6.817 -0.783 7.477", "Ru -0.003 1.562 7.501", "Ru 1.355 3.923 7.497", "Ru 1.346 0.775 9.612", "Ru 2.708 3.149 9.614", "Ru 4.073 0.807 9.638", "Ru 5.423 3.137 9.649", "Ru 6.794 0.791 9.635", "Ru -0.002 7.826 9.635", "Ru 1.349 5.476 9.639", "Ru 2.680 -1.567 9.670", "Ru 4.054 5.462 9.637", "Pt 5.438 -1.579 9.657", "Ru 6.785 -3.933 9.640", "Ru 0.027 3.131 9.649", "Pt 2.710 1.573 11.778", "Ru 4.070 3.940 11.783", "Ru 5.449 1.563 11.780", "Ru 6.766 3.919 11.764", "Ru 0.000 6.247 11.756", "Ru 1.343 -0.797 11.757", "Ru 2.710 6.262 11.783", "Ru 4.076 -0.794 11.808", "Ru 5.420 -3.146 11.806", "Ru 6.795 -0.779 11.808", "Ru -0.021 1.560 11.782", "Ru 1.352 3.936 11.786"]}, "run_times": ["r²SCAN relaxation of the perfect crystal, in the DFT code (2 atoms): 19 s on 8 vCPUs (AMD EPYC).", "r²SCAN relaxation and single point of the perfect alloy, in the DFT code, 3 runs (72 atoms): 939 to 946 s each on 16 vCPUs (AMD EPYC).", "r²SCAN relaxation and single point of the alloy, slipped on one plane, in the DFT code, 18 runs (72 atoms): 826 to 1,117 s each on 16 vCPUs (AMD EPYC).", "PBEsol search for the perfect crystal's volume, in the DFT code (2 atoms): 7 s on 8 vCPUs (AMD EPYC).", "PBEsol single points on r²SCAN's structures, in the DFT code, 7 runs (72 atoms): 186 to 290 s each on 16 vCPUs (AMD EPYC).", "RPBE search for the perfect crystal's volume, in the DFT code (2 atoms): 9 s on 8 vCPUs (AMD EPYC).", "RPBE single points on r²SCAN's structures, in the DFT code, 7 runs (72 atoms): 205 to 356 s each on 16 vCPUs (AMD EPYC)."]}